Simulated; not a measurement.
{"formula": "CuPtSbS3", "space_group": "P2_12_12_1", "property": "effective masses", "method": {"name": "r²SCAN without spin–orbit coupling or phonons, as the bare bands' conductivity masses, averaged over each edge's carriers at 300 K", "program": "The DFT code and BoltzTraP2 26.3.1", "known_error": "In our tests against HSE06 with spin–orbit coupling, r²SCAN's mean masses were 8% off for the electrons of 12 semiconductors and 13% off for the holes of nine, which were mostly too light."}, "notes": ["A carrier's mass is the harmonic mean over directions.", "The distance to the next band is the least at one k-point, among the states within 0.1 eV of the edge.", "Spin–orbit coupling on its heavy atoms can change the masses markedly.", "Coordinates of k are in the reciprocal axes of the conventional cell.", "The remaining notes are on the crystal's structure and ground state.", "r²SCAN puts Cu's and Ag's filled d levels too high, so such a compound's gap is typically 0.6 to 1.1 eV too narrow, and can close."], "values": {"electron_mass_mₑ": 0.63, "electron_masses_by_direction_mₑ": {"along c": 0.43, "along b": 0.62, "along a": 1.3}, "electron_density_of_states_mass_mₑ": 1.1, "effective_density_of_conduction_states_at_300_K_per_cm3": 3e+19, "conduction_bottom_at": "near k = (0.26, 0, 0)", "distance_to_the_next_conduction_band_eV": 0.0, "hole_mass_mₑ": 1.1, "hole_masses_by_direction_mₑ": {"along c": 1.1, "along a": 1.1, "along b": 1.1}, "hole_density_of_states_mass_mₑ": 2.2, "effective_density_of_valence_states_at_300_K_per_cm3": 8.3e+19, "valence_top_at": "near k = (0, 0, 0.35)", "distance_to_the_next_valence_band_eV": 0.0}, "structure": {"cell": {"a": 4.917, "b": 7.646, "c": 12.597}, "sites": [["Cu", "4a", 0.024, 0.1185, 0.4392], ["Pt", "4a", 0.0076, 0.6321, 0.7491], ["Sb", "4a", 0.0691, 0.124, 0.1316], ["S", "4a", 0.2337, 0.1302, 0.9131], ["S", "4a", 0.2374, 0.6304, 0.9131], ["S", "4a", 0.2445, 0.3797, 0.7054]], "relaxed_in": "r²SCAN", "starting_structure": "a calculated one from the Open Quantum Materials Database"}, "ground_state": {"method": "r²SCAN", "program": "dft", "energy_above_hull_meV_per_atom": 0, "magnetic_order": "none"}, "run_times": {"this_property": ["r²SCAN single point with band energies, 6 runs (24 atoms, 48 k-points): from 19 s (bands at 32 k-points) to 2.5 min (bands at 320 k-points) on 16 vCPUs (AMD EPYC), summing to 9.5 min.", "r²SCAN single point with band energies (24 atoms, 48 k-points, bands at 1 k-point): 33 s on 4 vCPUs (AMD EPYC).", "BoltzTraP2, band interpolation and Boltzmann transport (24 atoms, 8 bands, 695 irreducible k-points): 18 s on 4 vCPUs (AMD EPYC).", "Together these used 2.6 vCPU-hours."]}}